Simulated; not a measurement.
{"series": "Ions by the loss of OtBu from MCl(OtBu), in the gas", "what_changes": "the central atom, M", "about": "These values are gathered from the members' own records, and the series may have further members that aren't given here. A pair of members is compared in the methods that have both. The methods disagree on it if two put it in opposite orders, each by more than any stated margin, and it's otherwise too close to tell if one is within that margin. Signs are counted likewise. A percentage is null where the mean size is within the margin. Agreement between methods doesn't show that they're right.", "quantities": [{"quantity": "the threshold at 0 K of dissociative attachment, with the electron on what is lost, in eV", "methods_and_checks": ["A threshold is the least energy that an electron has to bring for the parts at rest, with no barrier or resonance calculated, and a negative one means that the step gives out energy. Single points in PySCF, in a triple-zeta basis with diffuse functions (quadruple zeta for CCSD(T)), on ωB97X-D3(BJ) structures, with a shared spin–orbit shift and, unless the value is vertical, zero-point energy. A member may never have been made. Each ion has the lowest form that any start reached. Other isomers weren't searched for, and may lie lower. Thresholds of attachment aren't checked against measurements."], "members": [{"member": "e⁻ + MgCl(OtBu) → MgCl + OtBu⁻", "ωB97M-V": 2.38, "PBE0-D3(BJ)": 2.19, "r²SCAN-D4": 2.16, "B2GP-PLYP-D3(BJ)": 2.33, "CCSD(T)": 2.41}, {"member": "e⁻ + ZnCl(OtBu) → ZnCl + OtBu⁻", "ωB97M-V": 1.84, "PBE0-D3(BJ)": 1.78, "r²SCAN-D4": 1.77, "B2GP-PLYP-D3(BJ)": 1.87}, {"member": "e⁻ + BCl(OtBu) → BCl + OtBu⁻", "ωB97M-V": 2.34, "PBE0-D3(BJ)": 2.73, "r²SCAN-D4": 2.73, "B2GP-PLYP-D3(BJ)": 2.54, "CCSD(T)": 2.24}, {"member": "e⁻ + AlCl(OtBu) → AlCl + OtBu⁻", "ωB97M-V": 0.93, "PBE0-D3(BJ)": 1.22, "r²SCAN-D4": 1.34, "B2GP-PLYP-D3(BJ)": 1.18, "CCSD(T)": 1.07}, {"member": "e⁻ + InCl(OtBu) → InCl + OtBu⁻", "ωB97M-V": -0.63, "PBE0-D3(BJ)": -0.54, "r²SCAN-D4": -0.47, "B2GP-PLYP-D3(BJ)": -0.63, "CCSD(T)": -0.68}, {"member": "e⁻ + SeCl(OtBu) → SeCl + OtBu⁻", "ωB97M-V": 0.58, "PBE0-D3(BJ)": 0.64, "r²SCAN-D4": 0.57, "B2GP-PLYP-D3(BJ)": 0.62, "CCSD(T)": 0.61}, {"member": "e⁻ + TeCl(OtBu) → TeCl + OtBu⁻", "ωB97M-V": 0.49, "PBE0-D3(BJ)": 0.55, "r²SCAN-D4": 0.47, "B2GP-PLYP-D3(BJ)": 0.56, "CCSD(T)": 0.53}], "agreement": {"margin": 0.05, "all methods": {"on_each_member's_sign": {"agree": 7, "disagree": 0}, "on_each_pair's_order": {"agree": 20, "disagree": 1}}, "PBE0-D3(BJ) against ωB97M-V": {"on_each_member's_sign": {"agree": 7, "disagree": 0}, "on_each_pair's_order": {"agree": 20, "disagree": 0, "too_close_to_tell": 1}, "mean_difference": 0.0914, "mean_absolute_difference_as_percent_of_the_mean_size": 12.4, "mean_absolute_difference_in_changes_between_members_as_percent_of_their_mean_size": 17.7}, "r²SCAN-D4 against ωB97M-V": {"on_each_member's_sign": {"agree": 7, "disagree": 0}, "on_each_pair's_order": {"agree": 20, "disagree": 0, "too_close_to_tell": 1}, "mean_difference": 0.0914, "mean_absolute_difference_as_percent_of_the_mean_size": 13.9, "mean_absolute_difference_in_changes_between_members_as_percent_of_their_mean_size": 21.4}, "B2GP-PLYP-D3(BJ) against ωB97M-V": {"on_each_member's_sign": {"agree": 7, "disagree": 0}, "on_each_pair's_order": {"agree": 20, "disagree": 0, "too_close_to_tell": 1}, "mean_difference": 0.0771, "mean_absolute_difference_as_percent_of_the_mean_size": 7.0, "mean_absolute_difference_in_changes_between_members_as_percent_of_their_mean_size": 9.6}, "CCSD(T) against ωB97M-V": {"on_each_member's_sign": {"agree": 6, "disagree": 0}, "on_each_pair's_order": {"agree": 14, "disagree": 0, "too_close_to_tell": 1}, "mean_difference": 0.015, "mean_absolute_difference_as_percent_of_the_mean_size": 5.3, "mean_absolute_difference_in_changes_between_members_as_percent_of_their_mean_size": 7.0}}}, {"quantity": "the threshold at 0 K of dissociative ionisation, in eV", "methods_and_checks": ["A threshold is the least energy that an electron has to bring for the parts at rest, with no barrier or resonance calculated, and a negative one means that the step gives out energy. Single points in PySCF, in a triple-zeta basis with diffuse functions (quadruple zeta for CCSD(T)), on ωB97X-D3(BJ) structures, with a shared spin–orbit shift and, unless the value is vertical, zero-point energy. A member may never have been made. Each ion has the lowest form that any start reached. Other isomers weren't searched for, and may lie lower. The check that follows covers only the members that are marked as within it. On 16 measured thresholds of dissociative ionisation (of halomethanes, three hydrides and three carbonyls), ωB97M-V is off by a mean of 0.25 eV (2.1%), which passes the limit of 3% that was set beforehand, as do its trends."], "members": [{"member": "e⁻ + MgCl(OtBu) → MgCl⁺ + OtBu + 2 e⁻", "ωB97M-V": 11.78, "PBE0-D3(BJ)": 11.68, "r²SCAN-D4": 11.66, "B2GP-PLYP-D3(BJ)": 11.91, "CCSD(T)": 11.99}, {"member": "e⁻ + ZnCl(OtBu) → ZnCl⁺ + OtBu + 2 e⁻", "ωB97M-V": 12.49, "PBE0-D3(BJ)": 12.41, "r²SCAN-D4": 12.61, "B2GP-PLYP-D3(BJ)": 12.62}, {"member": "e⁻ + BCl(OtBu) → BCl⁺ + OtBu + 2 e⁻", "ωB97M-V": 14.05, "PBE0-D3(BJ)": 14.09, "r²SCAN-D4": 13.98, "B2GP-PLYP-D3(BJ)": 14.1, "CCSD(T)": 14.12}, {"member": "e⁻ + AlCl(OtBu) → AlCl⁺ + OtBu + 2 e⁻", "ωB97M-V": 11.99, "PBE0-D3(BJ)": 12.01, "r²SCAN-D4": 12.02, "B2GP-PLYP-D3(BJ)": 12.15, "CCSD(T)": 12.21}, {"member": "e⁻ + SeCl(OtBu) → SeCl⁺ + OtBu + 2 e⁻", "ωB97M-V": 11.69, "PBE0-D3(BJ)": 11.58, "r²SCAN-D4": 11.52, "B2GP-PLYP-D3(BJ)": 11.72, "CCSD(T)": 11.83}, {"member": "e⁻ + TeCl(OtBu) → TeCl⁺ + OtBu + 2 e⁻", "ωB97M-V": 11.15, "PBE0-D3(BJ)": 11.04, "r²SCAN-D4": 10.96, "B2GP-PLYP-D3(BJ)": 11.19, "CCSD(T)": 11.27}], "agreement": {"margin": 0.05, "all methods": {"on_each_member's_sign": {"agree": 6, "disagree": 0}, "on_each_pair's_order": {"agree": 15, "disagree": 0}}, "PBE0-D3(BJ) against ωB97M-V": {"on_each_member's_sign": {"agree": 6, "disagree": 0}, "on_each_pair's_order": {"agree": 15, "disagree": 0}, "mean_difference": -0.0567, "mean_absolute_difference_as_percent_of_the_mean_size": 0.6, "mean_absolute_difference_in_changes_between_members_as_percent_of_their_mean_size": 6.8}, "r²SCAN-D4 against ωB97M-V": {"on_each_member's_sign": {"agree": 6, "disagree": 0}, "on_each_pair's_order": {"agree": 15, "disagree": 0}, "mean_difference": -0.0667, "mean_absolute_difference_as_percent_of_the_mean_size": 1.0, "mean_absolute_difference_in_changes_between_members_as_percent_of_their_mean_size": 12.9}, "B2GP-PLYP-D3(BJ) against ωB97M-V": {"on_each_member's_sign": {"agree": 6, "disagree": 0}, "on_each_pair's_order": {"agree": 15, "disagree": 0}, "mean_difference": 0.09, "mean_absolute_difference_as_percent_of_the_mean_size": 0.7, "mean_absolute_difference_in_changes_between_members_as_percent_of_their_mean_size": 5.8}, "CCSD(T) against ωB97M-V": {"on_each_member's_sign": {"agree": 5, "disagree": 0}, "on_each_pair's_order": {"agree": 10, "disagree": 0}, "mean_difference": 0.152, "mean_absolute_difference_as_percent_of_the_mean_size": 1.3, "mean_absolute_difference_in_changes_between_members_as_percent_of_their_mean_size": 6.4}}}, {"quantity": "the threshold at 0 K of dissociative attachment, with the electron on what remains, in eV", "methods_and_checks": ["A threshold is the least energy that an electron has to bring for the parts at rest, with no barrier or resonance calculated, and a negative one means that the step gives out energy. Single points in PySCF, in a triple-zeta basis with diffuse functions (quadruple zeta for CCSD(T)), on ωB97X-D3(BJ) structures, with a shared spin–orbit shift and, unless the value is vertical, zero-point energy. A member may never have been made. Each ion has the lowest form that any start reached. Other isomers weren't searched for, and may lie lower. Thresholds of attachment aren't checked against measurements."], "members": [{"member": "e⁻ + MgCl(OtBu) → MgCl⁻ + OtBu", "ωB97M-V": 2.53, "PBE0-D3(BJ)": 2.35, "r²SCAN-D4": 2.49, "B2GP-PLYP-D3(BJ)": 2.68, "CCSD(T)": 2.71}, {"member": "e⁻ + ZnCl(OtBu) → ZnCl⁻ + OtBu", "ωB97M-V": 1.46, "PBE0-D3(BJ)": 1.38, "r²SCAN-D4": 1.43, "B2GP-PLYP-D3(BJ)": 1.6}, {"member": "e⁻ + BCl(OtBu) → BCl⁻ + OtBu", "ωB97M-V": 4.24, "PBE0-D3(BJ)": 4.27, "r²SCAN-D4": 4.24, "B2GP-PLYP-D3(BJ)": 4.43, "CCSD(T)": 4.25}, {"member": "e⁻ + AlCl(OtBu) → AlCl⁻ + OtBu", "ωB97M-V": 2.7, "PBE0-D3(BJ)": 2.61, "r²SCAN-D4": 2.72, "B2GP-PLYP-D3(BJ)": 2.92, "CCSD(T)": 2.82}, {"member": "e⁻ + SeCl(OtBu) → SeCl⁻ + OtBu", "ωB97M-V": -0.03, "PBE0-D3(BJ)": -0.04, "r²SCAN-D4": -0.05, "B2GP-PLYP-D3(BJ)": 0.07, "CCSD(T)": 0.06}, {"member": "e⁻ + TeCl(OtBu) → TeCl⁻ + OtBu", "ωB97M-V": -0.03, "PBE0-D3(BJ)": -0.05, "r²SCAN-D4": -0.06, "B2GP-PLYP-D3(BJ)": 0.12, "CCSD(T)": 0.1}], "agreement": {"margin": 0.05, "all methods": {"on_each_member's_sign": {"agree": 4, "disagree": 1, "too_close_to_tell": 1}, "on_each_pair's_order": {"agree": 14, "disagree": 0, "too_close_to_tell": 1}}, "PBE0-D3(BJ) against ωB97M-V": {"on_each_member's_sign": {"agree": 4, "disagree": 0, "too_close_to_tell": 2}, "on_each_pair's_order": {"agree": 14, "disagree": 0, "too_close_to_tell": 1}, "mean_difference": -0.0583, "mean_absolute_difference_as_percent_of_the_mean_size": 3.7, "mean_absolute_difference_in_changes_between_members_as_percent_of_their_mean_size": 4.4}, "r²SCAN-D4 against ωB97M-V": {"on_each_member's_sign": {"agree": 4, "disagree": 0, "too_close_to_tell": 2}, "on_each_pair's_order": {"agree": 14, "disagree": 0, "too_close_to_tell": 1}, "mean_difference": -0.0167, "mean_absolute_difference_as_percent_of_the_mean_size": 1.3, "mean_absolute_difference_in_changes_between_members_as_percent_of_their_mean_size": 1.3}, "B2GP-PLYP-D3(BJ) against ωB97M-V": {"on_each_member's_sign": {"agree": 4, "disagree": 0, "too_close_to_tell": 2}, "on_each_pair's_order": {"agree": 14, "disagree": 0, "too_close_to_tell": 1}, "mean_difference": 0.158, "mean_absolute_difference_as_percent_of_the_mean_size": 8.6, "mean_absolute_difference_in_changes_between_members_as_percent_of_their_mean_size": 2.5}, "CCSD(T) against ωB97M-V": {"on_each_member's_sign": {"agree": 3, "disagree": 0, "too_close_to_tell": 2}, "on_each_pair's_order": {"agree": 9, "disagree": 0, "too_close_to_tell": 1}, "mean_difference": 0.106, "mean_absolute_difference_as_percent_of_the_mean_size": 5.6, "mean_absolute_difference_in_changes_between_members_as_percent_of_their_mean_size": 3.4}}}]}